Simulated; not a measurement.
{"formula": "C9H11NO3S", "space_group": "P2_1/m", "property": "band gap", "method": {"name": "HSE06, without phonons or spin–orbit coupling, but for the values that name the coupling", "program": "dft", "known_error": ""}, "notes": ["Coordinates of k are in the reciprocal axes of the conventional cell."], "structure": {"cell": {"a": 7.563, "b": 6.574, "c": 10.256, "beta": 106.93}, "sites": [["C", "2e", 0.03, 0.25, 0.0726], ["C", "2e", 0.1047, 0.25, 0.2111], ["C", "2e", 0.2991, 0.25, 0.2365], ["C", "2e", 0.3312, 0.25, 0.1123], ["C", "2e", 0.3321, 0.25, 0.6694], ["C", "2e", 0.6671, 0.25, 0.7377], ["C", "2e", 0.8388, 0.25, 0.9875], ["C", "4f", 0.2354, 0.0586, 0.6925], ["H", "2e", 0.0276, 0.25, 0.2844], ["H", "2e", 0.3565, 0.25, 0.5696], ["H", "2e", 0.4017, 0.25, 0.335], ["H", "2e", 0.4544, 0.25, 0.0793], ["H", "2e", 0.9413, 0.25, 0.8224], ["H", "4f", 0.0957, 0.0564, 0.622], ["H", "4f", 0.2264, 0.0529, 0.7968], ["H", "4f", 0.309, 0.5765, 0.6752], ["O", "2e", 0.1688, 0.25, 0.0113], ["O", "2e", 0.514, 0.25, 0.7723], ["O", "2e", 0.7104, 0.25, 0.0366], ["N", "2e", 0.8222, 0.25, 0.8484], ["S", "2e", 0.6929, 0.25, 0.5822]], "relaxed_in": "r²SCAN+rVV10", "starting_structure": "a measured one from the Crystallography Open Database"}, "values": {"band_gap_eV": 3.83, "gap_type": "indirect, but nearly direct", "valence_top_at": "Γ", "conduction_bottom_at": "zone-boundary point k = (0.5, 0.5, 0)", "least_direct_gap_eV": 3.85, "least_direct_gap_at": "zone-boundary point k = (0.5, 0, −0.5)", "band_gap_with_spin_orbit_eV": 3.83}, "ground_state": {"method": "r²SCAN+rVV10", "program": "dft", "energy_above_hull_meV_per_atom": 226, "band_gap_eV": 2.91, "magnetic_order": "none"}, "notes_on_the_results": {"notes": ["Spin–orbit coupling doesn't change the gap in r²SCAN on this structure, and so is taken not to change HSE06's.", "The remaining notes are on the crystal's structure and ground state.", "Its volume ends 8% smaller and its cell's b ends 6% shorter than in the measured structure from which it began. The calculation leaves out thermal and zero-point expansion."]}, "run_times": {"this_property": ["HSE06 single point with band energies (50 atoms, 24 k-points, bands at 4 k-points): 22 s on 32 vCPUs (AMD EPYC).", "r²SCAN single point, 2 runs (50 atoms): 6 s (24 k-points) and 9 s (72 k-points) on 16 vCPUs (AMD EPYC).", "r²SCAN single point with band energies, 2 runs (50 atoms, 24 k-points): 10 s (bands at 32 k-points) and 12 s (bands at 64 k-points) on 16 vCPUs (AMD EPYC).", "r²SCAN+SOC single point with band energies (50 atoms, 24 k-points, with a search for the band edges over many further k-points): 19 s on 16 vCPUs (AMD EPYC).", "Together these used 27 vCPU-minutes.", "Of these, the runs added for a study of the band edges with spin–orbit coupling (methods run: r²SCAN, r²SCAN+SOC) used 15 vCPU-minutes.", "A calculation may also rest on runs that weren't added for it."]}}